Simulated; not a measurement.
{"subject": "Diffusion of one Zn adatom at an A step (with a square microfacet) of Ni(111)", "series": ["Adatoms at an A step (with a square microfacet) of Ni(111), in which the adatom changes", "Zn adatoms at an A step (with a square microfacet) of metals' close-packed faces, in which the substrate's metal changes"], "substrate": "The cell has Ni₈₀ and one adatom, in 10.05 × 10.36 Å at 90°, and is 24.1 Å high. It was cut from the fcc crystal (a = 3.554 Å in RPBE), with close-packed rows along x, and its lowest 40 atoms are held. The slab is the vicinal (3 2 2) face, whose straight steps have no kinks and lie only four or five rows apart. In RPBE the slab's moments of over 0.3 μB are all parallel. The clean slab was relaxed in each semilocal method, also from one random shake, which found nothing lower by over 0.02 eV. No other reconstruction was tried, whatever the real face does.", "method": {"RPBE": "Plane-wave PAW in the DFT code, with a cutoff of 420 eV (the middle of a smooth one), 3 × 3 k-points centred on Γ, Gaussian smearing of 0.15 eV extrapolated to zero, and a dipole correction. Spin is collinear, with a free moment. Each site and saddle is converged to 0.03 eV/Å on DFT's own forces, and each saddle's DFT curvature along its path is negative or nearly zero, unless a doubt says otherwise. Forces had an SCF tolerance of 1e-6 eV an atom, which is looser than the default. Each energy had the default, and the program's search for lower electronic states. In a magnetic slab that search keeps the order of the slab's moments.", "r²SCAN+rVV10": "Converged in the same way at its own lattice constant (-2.5%), with a cutoff of 510 eV. Its points began at RPBE's, and it had no search of its own for other sites or paths.", "search": "The learned potential PET-OMat-S v1.0.0, corrected to this case's 32 RPBE points, proposed the structures. From 17 unlike places it found 7 sites and traced 5 paths between sites, and 3 exchanges with one surface atom, of which DFT followed the lowest if it came within about 0.6 eV of the hops. Every energy here is DFT's, but which sites a saddle joins, and the stability of each point in other directions, rest on that corrected potential.", "left_out": "The energies have no zero-point or thermal part, and no spin–orbit coupling. The cell is neutral, and the surface has no defects but those named."}, "known_errors": ["Against 5 measured barriers along steps, r²SCAN+rVV10's median error is 35% (0.27 eV), and against 10 measured Ehrlich–Schwoebel barriers it is 0.15 eV (120% of their mean size), with 0.68 eV the worst. PBEsol's are 39% and 136%, and RPBE's 30% and 98%. Always guessing the median measured value would err by 18% and 0.05 eV (44%), so both miss our marks. It was noticed afterwards that one measured descent probably counts from a trap at the step's brink. Counted so, r²SCAN+rVV10's median error falls to 0.10 eV (85%), which still misses. Real steps have kinks, at which descent can be easier. On flat faces, mostly of metals, r²SCAN+rVV10's barriers have a median error of 26% against 87 measurements, which misses our mark of 20%.", "Against 26 measured adsorption energies of metal atoms, nearly all on metals, r²SCAN+rVV10's median error is 26% (0.53 eV; always guessing the measured median gives 15%), and it binds too strongly in 21. That misses our mark of 10%.", "A harder search from other starts, begun on another potential, was made for 7 random cases of this sort (1 slower one had not ended, and may do worse). It changed none of 27 barriers by over 0.03 eV, and 1 more had a value in only one of the searches. Rearranged structures are only met by chance, and it met one over 0.1 eV below the usual search's lowest in none of those cases.", "In 4 random cases at steps, one more layer with a finer k-mesh and more vacuum changed barriers by a mean of 0.02 eV (4% of their mean size) and at most 0.05 eV, and adsorption energies by a mean of 0.01 eV (1% or less of their mean size) and at most 0.01 eV. It changed one case's Ehrlich–Schwoebel barriers by more, from +0.09 to -0.06 eV by a hop, and from -0.07 to -0.16 by exchange. Wider terraces weren't tried. "], "meanings": "An adsorption energy is from the clean slab and the free atom, and is negative where the atom binds. The terrace's hop runs along the step, between the first and second rows behind the edge's own. A barrier for descending counts from the lowest site at the brink, or from the terrace's if the brink has none. An Ehrlich–Schwoebel barrier is the descent's saddle less that of the terrace's hop. In an exchange the adatom takes the place of an atom of the edge, and pushes it out to the step's foot. Exchange on the terrace and along the foot isn't covered, though on some (100) faces it is the terrace's easier move.", "energies_eV": {"barrier for hopping on the terrace": {"RPBE": 0.055, "r²SCAN+rVV10": 0.064}, "barrier for hopping along the step's foot": {"RPBE": 0.251, "r²SCAN+rVV10": 0.317}, "barrier for descending by a hop": {"RPBE": 0.214, "r²SCAN+rVV10": 0.287}, "Ehrlich–Schwoebel barrier, by a hop": {"RPBE": 0.174, "r²SCAN+rVV10": 0.288}, "barrier for descending by exchange": {"RPBE": 0.59, "r²SCAN+rVV10": 0.601}, "Ehrlich–Schwoebel barrier, by exchange": {"RPBE": 0.55, "r²SCAN+rVV10": 0.601}, "energy at the step's foot, from the terrace": {"RPBE": -0.582, "r²SCAN+rVV10": -0.761}, "adsorption energy at the step's foot": {"RPBE": -1.641, "r²SCAN+rVV10": -2.531}}, "rates_per_second": {"about": "At 25, 100, 250 and 400 °C, for crossing one copy of that saddle from the site that its barrier counts from, by transition-state theory with no tunnelling or recrossing. Every method takes RPBE's prefactors, which treat the adatom alone, on a held slab, as a quantum harmonic oscillator. The prefactors haven't been checked against measurements, and an error of 0.1 eV in a barrier changes a rate 49-fold at 25 °C and 5.6-fold at 400 °C.", "hopping on the terrace": {"prefactor": "1.4e12, 1.4e12, 1.4e12, 1.4e12 (from vibrations of 1.9, 2.0 and 4.6 THz at the site, and 2.6 and 4.6 THz across the saddle)", "RPBE": "1.7e11, 2.6e11, 4.2e11, 5.5e11", "r²SCAN+rVV10": "1.2e11, 2.0e11, 3.5e11, 4.8e11"}, "hopping along the step's foot": {"prefactor": "3.2e12, 3.2e12, 3.2e12, 3.2e12 (from vibrations of 2.7, 3.7 and 4.6 THz at the site, and 2.9 and 4.9 THz across the saddle)", "RPBE": "1.8e8, 1.3e9, 1.2e10, 4.2e10", "r²SCAN+rVV10": "1.4e7, 1.7e8, 2.8e9, 1.3e10"}, "descending by a hop": {"prefactor": "1.8e12, 1.8e12, 1.8e12, 1.8e12 (from vibrations of 1.8, 1.9 and 4.6 THz at the site, and 2.1 and 4.0 THz across the saddle)", "RPBE": "4.4e8, 2.3e9, 1.6e10, 4.5e10", "r²SCAN+rVV10": "2.6e7, 2.4e8, 3.1e9, 1.3e10"}, "descending by exchange": {"prefactor": "1.4e12, 1.4e12, 1.4e12, 1.4e12 (assumed to be that for hopping on the terrace, so these rates may be tenfold off or more)", "RPBE": "1.5e2, 1.5e4, 3.0e6, 5.5e7", "r²SCAN+rVV10": "9.9e1, 1.1e4, 2.3e6, 4.5e7"}}, "sites_and_saddles_in_RPBE": {"terrace site": {"nearest_neighbours_A": "2 Ni at 2.45, 1 Ni at 2.47", "distance_beyond_the_edge's_row_A": -2.79, "height_over_the_edge's_row_A": 2.03, "most_displaced_atom_of_the_slab": "Ni, by 0.03 Å", "adatom's_Bader_charge_e": 0.22, "adatom's_Hirshfeld_moment_muB_along_the_top_layer's": 0.01, "change_in_the_work_function_eV": -0.36, "atoms_around_the_adatom_A": "Zn 0.00 0.00 0.00; Ni -1.28 -1.08 -1.79; Ni 1.28 -1.08 -1.79; Ni 0.00 1.08 -2.22; Ni 0.00 -3.14 -1.42; Ni -2.52 1.05 -2.21; Ni 2.52 1.05 -2.21; Ni 0.00 -0.78 -3.94"}, "saddle on the terrace": {"energy_over_the_terrace_site_eV": 0.055, "nearest_neighbours_A": "1 Ni at 2.39, 1 Ni at 2.40", "distance_beyond_the_edge's_row_A": -3.17, "height_over_the_edge's_row_A": 2.05, "most_displaced_atom_of_the_slab": "Ni, by 0.06 Å", "adatom's_Bader_charge_e": 0.22, "adatom's_Hirshfeld_moment_muB_along_the_top_layer's": 0.02, "change_in_the_work_function_eV": -0.36, "adatom's_rough_share_of_the_motion_along_the_path": 0.98, "atoms_around_the_adatom_A": "Zn 0.00 0.00 0.00; Ni 0.63 -1.49 -1.76; Ni -0.68 0.70 -2.19; Ni 1.84 0.67 -2.12; Ni -1.90 -1.43 -1.71; Ni -0.65 -3.54 -1.37; Ni 3.13 -1.45 -1.74; Ni 0.60 2.81 -2.59; Ni -3.18 0.68 -2.16; Ni -0.65 -1.16 -3.89"}, "site at the brink": {"energy_over_the_terrace_site_eV": 0.015, "nearest_neighbours_A": "2 Ni at 2.46, 1 Ni at 2.47", "distance_beyond_the_edge's_row_A": -1.38, "height_over_the_edge's_row_A": 2.03, "most_displaced_atom_of_the_slab": "Ni, by 0.03 Å", "adatom's_Bader_charge_e": 0.2, "adatom's_Hirshfeld_moment_muB_along_the_top_layer's": 0.01, "change_in_the_work_function_eV": -0.35, "atoms_around_the_adatom_A": "Zn 0.00 0.00 0.00; Ni -1.28 0.33 -2.08; Ni 1.28 0.33 -2.08; Ni 0.00 -1.78 -1.71; Ni 0.00 2.44 -2.49; Ni -2.51 -1.75 -1.71; Ni 2.52 -1.75 -1.71"}, "saddle of the descent by a hop": {"energy_over_the_terrace_site_eV": 0.229, "nearest_neighbours_A": "2 Ni at 2.44", "distance_beyond_the_edge's_row_A": 1.16, "height_over_the_edge's_row_A": 1.75, "most_displaced_atom_of_the_slab": "Ni, by 0.02 Å", "adatom's_Bader_charge_e": 0.17, "adatom's_Hirshfeld_moment_muB_along_the_top_layer's": 0.03, "change_in_the_work_function_eV": -0.34, "adatom's_rough_share_of_the_motion_along_the_path": 0.99, "atoms_around_the_adatom_A": "Zn 0.00 0.00 0.00; Ni 1.27 0.78 -1.93; Ni -1.27 0.79 -1.93; Ni 0.00 2.86 -2.31; Ni 1.26 -1.15 -3.50; Ni -1.26 -1.15 -3.50; Ni 0.00 0.98 -4.02"}, "saddle of the descent by exchange": {"energy_over_the_terrace_site_eV": 0.605, "nearest_neighbours_A": "1 Ni at 2.38, 1 Ni at 2.39, 1 Ni at 2.53, 1 Ni at 2.66", "distance_beyond_the_edge's_row_A": -0.58, "height_over_the_edge's_row_A": 1.43, "most_displaced_atom_of_the_slab": "Ni, by 1.23 Å, with its neighbours 1 Ni at 2.24, 1 Ni at 2.32, 1 Zn at 2.38, 1 Ni at 2.54, 1 Ni at 2.62 Å", "adatom's_Bader_charge_e": 0.16, "adatom's_Hirshfeld_moment_muB_along_the_top_layer's": -0.04, "change_in_the_work_function_eV": -0.18, "adatom's_rough_share_of_the_motion_along_the_path": 0.29, "atoms_around_the_adatom_A": "Zn 0.00 0.00 0.00; Ni -0.83 -1.91 -1.14; Ni 1.07 1.32 -1.69; Ni -1.48 1.25 -1.62; Ni 2.21 -0.82 -1.23; Ni -2.86 -0.79 -1.21; Ni 1.01 -0.66 -3.30; Ni -1.45 -0.67 -3.27; Ni -0.22 3.35 -2.07; Ni -0.22 1.49 -3.77; Ni 3.54 1.25 -1.65; Ni -0.14 -2.87 -3.04"}, "site at the step's foot": {"energy_over_the_terrace_site_eV": -0.582, "nearest_neighbours_A": "1 Ni at 2.48, 1 Ni at 2.49, 1 Ni at 2.52, 2 Ni at 2.55", "distance_beyond_the_edge's_row_A": 2.25, "height_over_the_edge's_row_A": 0.07, "most_displaced_atom_of_the_slab": "Ni, by 0.05 Å", "adatom's_Bader_charge_e": 0.23, "adatom's_Hirshfeld_moment_muB_along_the_top_layer's": -0.06, "change_in_the_work_function_eV": -0.13, "atoms_around_the_adatom_A": "Zn 0.00 0.00 0.00; Ni -1.29 0.25 -2.11; Ni 1.29 0.25 -2.11; Ni 0.00 -1.87 -1.69; Ni -1.26 2.17 -0.49; Ni 1.26 2.17 -0.49; Ni 0.00 2.39 -2.58; Ni 2.52 -1.87 -1.71; Ni -2.52 -1.87 -1.71"}, "saddle along the step's foot": {"energy_over_the_terrace_site_eV": -0.331, "nearest_neighbours_A": "1 Ni at 2.36, 1 Ni at 2.56, 2 Ni at 2.61", "distance_beyond_the_edge's_row_A": 2.63, "height_over_the_edge's_row_A": 0.06, "most_displaced_atom_of_the_slab": "Ni, by 0.13 Å", "adatom's_Bader_charge_e": 0.25, "adatom's_Hirshfeld_moment_muB_along_the_top_layer's": -0.05, "change_in_the_work_function_eV": -0.17, "adatom's_rough_share_of_the_motion_along_the_path": 0.98, "atoms_around_the_adatom_A": "Zn 0.00 0.00 0.00; Ni 0.00 0.67 -2.26; Ni 0.00 2.50 -0.56; Ni -1.25 -1.48 -1.74; Ni 1.26 -1.48 -1.74; Ni -2.51 0.63 -2.13; Ni 2.52 0.63 -2.13; Ni -2.50 2.54 -0.56; Ni 2.51 2.54 -0.56; Ni 0.00 -3.62 -1.35; Ni -1.26 2.78 -2.64; Ni 1.26 2.78 -2.64; Ni 0.00 -1.17 -3.92"}}, "clean_surface": {"work_function_eV": {"RPBE": 4.68, "r²SCAN+rVV10": 4.78}, "largest_Hirshfeld_moment_of_an_atom_muB": {"RPBE": 0.77, "r²SCAN+rVV10": 0.92}}, "free_atom": {"moment_muB": {"RPBE": 0.0, "r²SCAN+rVV10": 0.0}}, "run_times": ["r²SCAN+rVV10 relaxation of a bulk metal in the DFT code (1 atoms): 9 s on 8 vCPUs (AMD EPYC).", "r²SCAN+rVV10 relaxation of a clean slab (80 atoms): 1,512 s on 16 vCPUs (Intel Xeon 6975P-C).", "RPBE relaxation of a bulk metal in the DFT code (1 atoms): 8 s on 8 vCPUs (AMD EPYC).", "RPBE relaxation of a clean slab, 2 runs (80 atoms): 69 to 337 s each on 16 vCPUs (AMD EPYC).", "search for sites and paths on the learned potential PET-OMat-S v1.0.0 (81 atoms): 150 s on 8 vCPUs (AMD EPYC).", "RPBE single points that steer the search in the DFT code, 6 runs (81 atoms): 13 to 21 s each on one H100.", "search for sites and paths on the learned potential PET-OMat-S v1.0.0, corrected to the DFT points so far, 3 runs (81 atoms): 114 to 202 s each on 8 vCPUs (AMD EPYC).", "RPBE points that settle a minimum, and its search for lower states, in the DFT code, 5 runs (81 atoms): 25 to 38 s each on one H100.", "RPBE points that settle a saddle, and its search for lower states, in the DFT code, 4 runs (81 atoms): 34 to 47 s each on one H100.", "RPBE single point of a clean slab, with the search for lower states, in the DFT code (80 atoms): 314 s on 16 vCPUs (AMD EPYC).", "RPBE states of a free atom in the DFT code (1 atoms): 7 s on 8 vCPUs (AMD EPYC).", "RPBE single points for the adatom's vibrations in the DFT code, 6 runs (81 atoms): 27 to 44 s each on one H100.", "r²SCAN+rVV10 single point of a clean slab, with the search for lower states, in the DFT code (80 atoms): 855 s on 16 vCPUs (Intel Xeon).", "r²SCAN+rVV10 states of a free atom in the DFT code (1 atoms): 29 s on 8 vCPUs (AMD EPYC).", "r²SCAN+rVV10 points that settle a minimum, and its search for lower states, in the DFT code, 4 runs (81 atoms): 43 to 72 s each on one H100.", "r²SCAN+rVV10 points that settle a saddle, and its search for lower states, in the DFT code, 4 runs (81 atoms): 50 to 64 s each on one H100."]}